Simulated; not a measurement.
{"formula": "CoTiO3", "space_group": "R-3", "property": "a magnetic insulator's quasiparticle gap, and each spin's band edges", "method": {"name": "spin-polarised G₀W₀, starting from the crystal as relaxed in r²SCAN+U (U = 2.3 eV on Co and 1.4 eV on Ti)", "program": "VASP 6.6.1", "settings": {"start": "r²SCAN+U"}, "as_run": ["The shifts are those of like states in self-consistent r²SCAN+U, at the edges' k-points and others near them in energy. That run has a U of 4 eV, starts from the collinear filling of the d orbitals, and tries no other."], "by_quantity": ["band gap, least direct gap: G₀W₀ from r²SCAN+U", "band gap: G₀W₀ from r²SCAN+U with spin–orbit coupling"], "spin_orbit_shift_from": {"band gap": "r²SCAN+U"}, "in_general": "One step of many-body perturbation theory corrects each spin's band edges, in the ground state's magnetic order. Multiplets and phonons are left out, as is spin–orbit coupling unless named. Against 15 magnets' measured, mostly optical gaps, G₀W₀ from r²SCAN missed by 0.35 eV on average. From HSE06 it was near for Mn²⁺, and otherwise 0.8–1.8 eV too wide. In one more, nearly gapless in r²SCAN, both were far too narrow. VASP calculates every self-energy. Our own scripts extrapolate its results in mesh and basis, carry the basis's effect from state to state by a fit, interpolate between k-points, and add spin–orbit shifts from r²SCAN+U, or else PBEsol+U.", "caveats": ["In tests on several magnets, a second GW code with other pseudopotentials gave gaps up to 0.6 eV wider or narrower, which the stated numerical error doesn't cover."]}, "caution": "Some of these results are doubtful; see the notes after them.", "values": {"band_gap_by_G₀W₀_from_r²SCAN+U_in_eV": 3.27, "least_direct_gap_within_one_spin_by_G₀W₀_from_r²SCAN+U_in_eV": 3.29, "splitting_of_the_conduction_edge_between_the_spins_by_G₀W₀_from_r²SCAN+U_in_eV": 0, "splitting_of_the_valence_edge_between_the_spins_by_G₀W₀_from_r²SCAN+U_in_eV": 0, "edges_in_opposite_spins_by_G₀W₀_from_r²SCAN+U": false, "band_gap_of_the_r²SCAN+U_run_from_which_G₀W₀_starts_in_eV": 2.62, "margin_from_the_conduction_edge_up_to_the_lowest_empty_d_level_by_G₀W₀_from_r²SCAN+U_in_eV": 0, "band_gap_by_G₀W₀_from_r²SCAN+U_with_spin–orbit_coupling_in_eV": 3.27, "splitting_of_the_conduction_edge_between_the_spins_by_G₀W₀_from_r²SCAN+U_with_spin–orbit_coupling_in_eV": 0, "margin_from_the_conduction_edge_up_to_the_lowest_empty_d_level_by_G₀W₀_from_r²SCAN+U_with_spin–orbit_coupling_in_eV": 0}, "structure": {"cell": {"a": 5.08, "c": 13.897}, "sites": [["Co", "6c", 0, 0, 0.1432], ["Ti", "6c", 0, 0, 0.3546], ["O", "18f", 0.0183, 0.3719, 0.9208]], "relaxed_in": "r²SCAN+U (U = 2.3 eV on Co and 1.4 eV on Ti)", "starting_structure": "a measured one from the Crystallography Open Database"}, "notes_on_the_results": {"notes": ["G₀W₀ from r²SCAN+U, by VASP, on its structure and magnetic order from r²SCAN+U, with the screening's full dependence on frequency and without spin–orbit coupling or phonons. The start has a U of 2.3 eV on Co and 1.4 eV on Ti, on which the result depends. G₀W₀'s self-energy takes that term's place.", "Band gap by G₀W₀: 3.27 eV, indirect. The least direct gap is 3.29 eV. That is in the zone of the magnetic cell, which is twice as large as the crystal's primitive cell and folds its bands. Other k-points, in another valley or along a flat band, lie so near an edge in energy that whether the gap is direct is too close to tell.", "By their charge within the atoms' spheres, at the nearest k-points that were calculated, the states at the top are 76% Co d and 14% O p, and those at the bottom 58% Ti d and 16% Co d. In these runs r²SCAN+U's own gap is 2.62 eV. The electrons' permittivity ε∞, in the RPA on r²SCAN+U's orbitals, is 5.3 on the finest mesh. The quasiparticles' weights Z are 0.69 at the top and 0.72 at the bottom.", "Convergence: meshes of 8 and 16 k-points, with the screening and the empty bands cut off at 100 eV, put the two edge states 3.41 eV apart. Extrapolating the mesh changes that by +0.02 eV, and extrapolating the basis by −0.17 eV. These steps are numerical, and only their sum is G₀W₀'s gap. The basis's effect was found on a coarse mesh, in the chemical cell with parallel spins, with cutoffs of up to 400 eV, and carried to these states by a fit on their orbitals. The gap's numerical error is about ±0.21 eV, mostly from the basis.", "With spin–orbit coupling and the spins along c, the gap is 3.27 eV. The shifts are those of like states in self-consistent r²SCAN+U, at the edges' k-points and others near them in energy. That run has a U of 4 eV, starts from the collinear filling of the d orbitals, and tries no other."], "on_the_method": {"caveats": ["Its least direct gap is in the zone of its magnetic cell, which is larger than the crystal's primitive cell and folds its bands, so an indirect gap can appear direct.", "The gap's numerical error is about ±0.21 eV, mostly from the basis."], "uncertainty_of_the_calculation": {"band gap": "0.21 eV"}}}, "run_times": {"this_calculation": ["VASP, G₀W₀@r²SCAN+U quasiparticle energies with their ground state, 4 runs (spin-polarised): from 97 s (10 atoms, 4 k-points, 288 bands, 100 eV screening cutoff) to 26 min (20 atoms, 16 k-points, 560 bands, 100 eV screening cutoff) on 16 vCPUs, summing to 46 min.", "VASP, G₀W₀@r²SCAN+U quasiparticle energies with their ground state (10 atoms, 4 k-points, 1,920 bands, 400 eV screening cutoff, spin-polarised): 20 min on 32 vCPUs (AMD EPYC).", "VASP, r²SCAN+U band energies with and without spin–orbit coupling, including their ground state (20 atoms, 4 k-points, spin-polarised): 20 min on 16 vCPUs (AMD EPYC).", "Together these used 28 vCPU-hours."]}}